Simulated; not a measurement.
{"formula": "RbCaPbF7", "space_group": "Cmcm", "property": "relaxed structure and formation energy", "method": {"name": "r²SCAN", "program": "dft", "known_error": "On oxides and halides in our tests, it missed measured formation enthalpies by 0.07 eV per atom and volumes by 1% on average. Its competing phases and elements may have used any of our builds. Put on one zero, their energies agreed within 0.13 meV per atom in nine of ten, but about one magnetic run in fifty ended in another state."}, "notes": ["A learned potential took the relaxation's first steps, and DFT finished it. No distortion of lower symmetry was looked for, except any that an order of spins or orbitals brings, so the crystal may be unstable against one.", "The values with spin–orbit coupling rest on a further run, with no atom moved. All the others leave it out. In our tests on four compounds of Pb, formation energies lay 0.12 eV per atom below measured enthalpies on average without the coupling, and 0.03 below with it.", "The hull is built from a list of measured and predicted phases of these elements, in the same method. Most of those were relaxed by a learned potential and then loosely by DFT, which in a few left the potential's cell as it was.", "Without spin–orbit coupling, which lowers free atoms of Tl, Pb, Bi and Po, the cohesive energy is too high.", "A label such as F1 counts that element's sites, in the structure's order.", "The formation energy is relative to bcc Rb, fcc Ca, fcc Pb and F₂ molecules.", "Our list of phases has no other structure of this formula, so none was compared.", "The gap of a halide in r²SCAN is typically 25 to 35% too narrow, by our tests."], "structure": {"cell": {"a": 6.943, "b": 11.219, "c": 8.642}, "sites": [["Rb", "4a", 0, 0, 0], ["Ca", "4c", 0, 0.3103, 0.25], ["Pb", "4c", 0, 0.6974, 0.25], ["F", "4c", 0, 0.5104, 0.25], ["F", "8f", 0, 0.2919, 0.5093], ["F", "8g", 0.1789, 0.8547, 0.25], ["F", "8g", 0.2015, 0.1441, 0.25]], "relaxed_in": "r²SCAN", "before_relaxation": {"source": "a guess, made by putting other elements into another crystal's structure, and relaxing or resizing it with learned potentials", "space_group": "Cmcm", "cell": {"a": 6.927, "b": 11.311, "c": 8.655}, "sites": [["Rb", "4a", 0, 0, 0], ["Ca", "4c", 0, 0.3095, 0.25], ["Pb", "4c", 0, 0.695, 0.25], ["F", "4c", 0, 0.5087, 0.25], ["F", "8f", 0, 0.2958, 0.5094], ["F", "8g", 0.1786, 0.8522, 0.25], ["F", "8g", 0.2005, 0.1428, 0.25]]}}, "values": {"formation_energy_eV_per_atom": -2.995, "energy_above_hull_meV_per_atom": 0, "cohesive_energy_eV_per_atom": 4.17, "band_gap_eV": 3.71, "gap_is_direct": false, "least_direct_gap_eV": 3.81, "density_g_per_cm3": 4.6, "volume_Å3_per_atom": 16.83, "magnetic_order": "none", "formation_energy_with_spin_orbit_eV_per_atom": -2.965, "band_gap_with_spin_orbit_eV": 3.74, "least_direct_gap_with_spin_orbit_eV": 3.84, "dimensions_of_bonding": 3, "is_polar": false, "nearest_neighbours_Å": {"Pb–F": 2.08, "Ca–F": 2.24, "Rb–F": 2.98}, "neighbours": {"Rb": "10 F (4 at 2.98, 4 at 3.04 and 2 at 3.28 Å)", "Ca": "7 F at 2.24 to 2.33 Å [CaF₇ pentagonal bipyramid]", "Pb": "7 F (2 at 2.08, 1 at 2.10 and 4 at 2.16 Å) [PbF₇ pentagonal bipyramid]", "F1": "1 Pb at 2.10 Å and 1 Ca at 2.24 Å", "F2": "1 Pb at 2.08 Å, 1 Ca at 2.25 Å and 1 Rb at 3.28 Å", "F3 and F4": "1 Pb at 2.16 Å, 1 Ca at 2.28 to 2.33 Å and 2 Rb at 2.98 to 3.04 Å"}, "shortest_distances_of_other_pairs_Å": {"Ca–Pb": 3.7}, "lowest_mixture_of_other_formulas": [{"formula": "Ca5Pb3F22", "space_group": "P2_12_12", "share_of_atoms": 0.5, "formation_energy_eV_per_atom": -3.192, "structure_is_by_analogy": true}, {"formula": "Rb2PbF6", "space_group": "P-3m1", "share_of_atoms": 0.45, "formation_energy_eV_per_atom": -2.636, "structure_is_by_analogy": true}, {"formula": "CaF2", "space_group": "Fm-3m", "share_of_atoms": 0.05, "formation_energy_eV_per_atom": -4.245, "structure_is_from": "the Materials Project"}], "energy_above_that_mixture_meV_per_atom": 0}, "notes_on_the_results": {"notes": ["Through its 7 F, Ca shares edges with 2 Pb, and corners with 3 Pb. Through its 7 F, Pb shares edges with 2 Ca, and corners with 3 Ca. That count leaves out Rb.", "The relaxed crystal is itself among the listed phases, one built by analogy with a form of RbCaHfF₇.", "No moments survive from a start with parallel spins.", "The band gap is indirect, from the zone-boundary point k = (0, 1, 0) to Γ. The least direct gap lies at Γ. Here k is in the reciprocal axes of the conventional cell."]}, "run_times": {"relaxation_and_ground_state": ["The learned potential PET-MAD, first guess at the structure, which DFT may not use (20 atoms): 12 s on 4 vCPUs (Intel Xeon).", "r²SCAN single point, 2 runs (20 atoms): 10 s (3×3×3 k-mesh) and 20 s (36 k-points, spin-polarised) on 4 vCPUs (Intel Xeon).", "r²SCAN single point (20 atoms, 144 k-points): 11 s on 16 vCPUs (Intel Xeon).", "r²SCAN relaxation (20 atoms, 36 k-points, 6 steps): 9 s on 16 vCPUs (Intel Xeon).", "r²SCAN single point with band energies (20 atoms, 36 k-points, bands at 52 k-points): 15 s on 16 vCPUs (Intel Xeon).", "r²SCAN single point with band energies (20 atoms, 36 k-points, bands at 8 k-points): 20 s on 4 vCPUs (Intel Xeon).", "r²SCAN+SOC single point with band energies (20 atoms, 3×3×3 k-mesh, bands at 12 k-points): 15 s on 16 vCPUs (Intel Xeon).", "Together these used 17 vCPU-minutes."]}}